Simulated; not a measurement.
{"material": "GaN with Lu on 8.33% of the cation sites, as a (0001) film at -2% biaxial strain", "series": ["GaN with 4 X on cation sites, in a cell of 48 formula units, as a film at -2% strain: the element X changes", "GaN with 4 Lu on cation sites, in a cell of 48 formula units, as a film: the strain changes", "GaN with n Lu on cation sites, in a cell of 48 formula units, as a film at -2% strain: the number n changes"], "method": "Plane-wave PAW DFT in our DFT code, with static nuclei, in a neutral periodic cell of 48 formula units, Ga44Lu4N48. Structures were searched with the learned potential PET-MAD, which also proposed the steps, and relaxed on r²SCAN+rVV10's forces at the k-point (¼, ¼, ¼). Values in r²SCAN, PBEsol and LDA are each relaxed again in that functional, on its own lattice, and HSE06's are single points on the r²SCAN+rVV10 structures. Energies, gaps and charges are taken on four k-points that include Γ, after a search for lower electronic states, which also tries spin in the main method, and in the others if the gap is narrow. A gap is between the last filled and the first empty level there, a defect's included. The smooth cutoff is centred at 570 eV, or 510 eV in HSE06. The film is a bulk cell with no surfaces, whose plane is held at this strain from the same composition's stress-free wurtzite phase (positive is tensile). Its height is free. The cations are in one fixed quasi-random arrangement. Coordinations are Hoppe's effective ones, with their weighted bond lengths. The layered structure is the wurtzite's own cell, relaxed with each column's mean buckling held at zero, so it needn't be a minimum. Two cells' levels are lined up by the mean electrostatic potential at their N atoms. There is no vibrational, surface or interface energy.", "known_errors": ["The checks against measurements give mean differences, for r²SCAN+rVV10 unless another method is named. Our marks were set beforehand. A value's is in brackets, and changes between compositions or stresses have to be within 50% of their size, with 80% going the right way.", "The lattice constant a, against AlScN and GaScN films: 0.8% off on 13 values (mark 1%); the changes are 31% off; 9 of 9 go the right way. This met our marks.", "The ratio c/a, against AlScN, AlBN, GaScN and ZnMgO films: 0.9% off on 20 values (mark 1.5%); the changes are 33% off; 12 of 12 go the right way. This met our marks.", "The HSE06 gap, against AlScN, AlBN, AlYN and ZnMgO films: 12% off on 13 values (mark 10%); the changes are 39% off; 7 of 8 go the right way. This missed our marks.", "The dopant's share past which rock salt is lower than wurtzite, against where it first appears in films: 33% off on 4 values (mark 25%). This missed our marks. It's 49% against 35 to 40% in AlScN, 37% against 58% in ZnMgO, and 19% against 30% in AlCrN.", "Other dopants weren't checked, nor the effects of vacancies or strain.", "VASP's r²SCAN+rVV10 differs by 1% on 7 energies (of 339 meV per formula unit on average).", "In undoped crystals, on 33 energies (of 350 meV per formula unit on average), the differences from the RPA are 3% for r²SCAN+rVV10, 5% for r²SCAN, 9% for PBEsol, 6% for LDA and 4% for HSE06.", "A doped cell's stress-free phases are searched twice, the second time harder. So a lower form may remain.", "Another quasi-random arrangement of the dopants changed 36 energies between phases by 5% on average, and 27 meV per formula unit at most."], "energy_over_the_wurtzite_phase_meV_per_formula_unit": {"layered hexagonal (held flat)": {"r²SCAN+rVV10": 613.8, "r²SCAN": 590.7, "PBEsol": 579.2, "LDA": 614.1, "HSE06": 595.9, "methods_agree_on_the_sign": "yes"}}, "lowest_of_these": {"r²SCAN+rVV10": "wurtzite", "r²SCAN": "wurtzite", "PBEsol": "wurtzite", "LDA": "wurtzite", "HSE06": "wurtzite"}, "changes": {"from": "GaN with Lu on 8.33% of the cation sites, as a (0001) film at 0% biaxial strain", "the layered hexagonal (held flat) phase's energy over the wurtzite phase's, in meV per formula unit": {"r²SCAN+rVV10": 98.9, "r²SCAN": 83.2, "PBEsol": 89.9, "LDA": 99.9, "HSE06": 79.3, "methods_agree_on_the_sign": "yes"}, "the wurtzite phase's gap, in eV": {"r²SCAN+rVV10": 0.1, "r²SCAN": 0.1, "PBEsol": 0.08, "LDA": 0.07, "HSE06": 0.12, "methods_agree_on_the_sign": "yes"}, "the wurtzite phase's last filled and first empty levels, in eV": {"HSE06": [0.01, 0.13]}}, "phases": {"wurtzite": {"search": "PET-MAD relaxed 17 starts, of which 17 kept this phase, and r²SCAN+rVV10 refined 1.", "r²SCAN+rVV10": {"a_A": 3.157, "c_A": 5.271, "c_over_a": 1.67, "mean_u": 0.3727, "least_and_most_buckling_of_a_column_A": [0.57, 0.72], "volume_per_cation_site_A3": 22.74, "by_element": {"Ga": {"coordination": 4.0, "bond_A": 1.933, "bader_charge_e": 1.66}, "Lu": {"coordination": 4.0, "bond_A": 2.125, "bader_charge_e": 1.94}, "N": {"coordination": 3.9, "bond_A": 1.941, "bader_charge_e": -1.69}}, "mean_stress_in_the_plane_GPa": -8.5}, "r²SCAN": {"a_A": 3.164, "c_A": 5.281}, "PBEsol": {"a_A": 3.161, "c_A": 5.281}, "LDA": {"a_A": 3.131, "c_A": 5.236}, "gap_eV": {"r²SCAN+rVV10": 2.51, "r²SCAN": 2.5, "PBEsol": 2.03, "LDA": 2.26, "HSE06": 3.39}}, "layered hexagonal (held flat)": {"r²SCAN+rVV10": {"a_A": 3.157, "c_A": 5.588, "c_over_a": 1.77, "mean_u": 0.5, "least_and_most_buckling_of_a_column_A": [0.0, 0.0], "volume_per_cation_site_A3": 24.11, "by_element": {"Ga": {"coordination": 3.1, "bond_A": 1.841, "bader_charge_e": 1.65}, "Lu": {"coordination": 4.4, "bond_A": 2.153, "bader_charge_e": 1.99}, "N": {"coordination": 3.0, "bond_A": 1.849, "bader_charge_e": -1.68}}, "mean_stress_in_the_plane_GPa": -18.9}, "r²SCAN": {"a_A": 3.164, "c_A": 5.701}, "PBEsol": {"a_A": 3.161, "c_A": 5.643}, "LDA": {"a_A": 3.131, "c_A": 5.56}, "gap_eV": {"r²SCAN+rVV10": 2.13, "r²SCAN": 2.07, "PBEsol": 1.61, "LDA": 1.82, "HSE06": 2.98}, "last_filled_and_first_empty_levels'_shifts_from_the_wurtzite_phase_eV": {"HSE06": [0.05, -0.36]}}}, "r²SCAN+rVV10_structure_of_the_wurtzite_phase": {"cell_A": [[9.47, 0.0, 0.0], [0.0, 10.935, 0.0], [0.0, 0.0, 10.542]], "fractional_positions": {"Ga": "0.9989 0.0017 0.0001; 0.1652 0.2503 0.9990; 0.0013 0.1671 0.2502; 0.1608 0.4157 0.2469; 0.9958 0.9997 0.4997; 0.1615 0.2512 0.4995; 0.9998 0.1669 0.7493; 0.1636 0.4173 0.7536; 0.9983 0.5006 0.9997; 0.1645 0.7496 0.0003; 0.0017 0.6670 0.2497; 0.1621 0.9159 0.2459; 0.9949 0.4988 0.5005; 0.1607 0.7526 0.4992; 0.0008 0.6653 0.7496; 0.1625 0.9156 0.7554; 0.3323 0.0001 0.0007; 0.5005 0.2472 0.0048; 0.3300 0.1700 0.2469; 0.5039 0.4107 0.2473; 0.5051 0.2464 0.4948; 0.3310 0.1629 0.7533; 0.3309 0.5017 0.0075; 0.4975 0.7515 0.9955; 0.3300 0.6740 0.2474; 0.5005 0.9196 0.2450; 0.5037 0.7531 0.5052; 0.3291 0.6702 0.7526; 0.5013 0.9170 0.7547; 0.6682 0.0006 0.9995; 0.8336 0.2494 0.9995; 0.6692 0.1647 0.2497; 0.8359 0.4121 0.2503; 0.6727 0.9980 0.4990; 0.8336 0.2490 0.4993; 0.6684 0.1611 0.7481; 0.8378 0.4154 0.7506; 0.6691 0.4983 0.0016; 0.8368 0.7524 0.9965; 0.8373 0.9200 0.2491; 0.6746 0.4984 0.5029; 0.8356 0.7507 0.5049; 0.6704 0.6692 0.7502; 0.8356 0.9176 0.7504", "Lu": "0.3339 0.0002 0.4988; 0.5013 0.4118 0.7545; 0.3313 0.5024 0.4895; 0.6664 0.6692 0.2512", "N": "0.0004 0.0039 0.1843; 0.1645 0.2512 0.1829; 0.9984 0.1645 0.4363; 0.1472 0.4104 0.4287; 0.0005 0.0013 0.6860; 0.1671 0.2505 0.6870; 0.9996 0.1671 0.9345; 0.1658 0.4174 0.9397; 0.9973 0.5013 0.1844; 0.1638 0.7499 0.1840; 0.9978 0.6641 0.4365; 0.1501 0.9127 0.4287; 0.0006 0.4992 0.6863; 0.1639 0.7522 0.6859; 0.0003 0.6657 0.9342; 0.1645 0.9164 0.9402; 0.3304 0.0021 0.1885; 0.5010 0.2445 0.1879; 0.3309 0.1829 0.4289; 0.5187 0.4101 0.4326; 0.3305 0.9959 0.7025; 0.4992 0.2308 0.6781; 0.3328 0.1676 0.9388; 0.4975 0.4162 0.9566; 0.3330 0.5013 0.1963; 0.4863 0.7584 0.1763; 0.3335 0.6882 0.4307; 0.5176 0.9115 0.4282; 0.3214 0.5067 0.6914; 0.4992 0.7506 0.6913; 0.3309 0.6667 0.9377; 0.5009 0.9189 0.9385; 0.6693 0.0000 0.1840; 0.8352 0.2473 0.1853; 0.6710 0.1626 0.4346; 0.8343 0.4140 0.4354; 0.6684 0.9957 0.6854; 0.8327 0.2491 0.6856; 0.6665 0.1671 0.9348; 0.8340 0.4153 0.9355; 0.6704 0.4871 0.1831; 0.8481 0.7586 0.1793; 0.6684 0.6658 0.4543; 0.8348 0.9142 0.4353; 0.6812 0.5055 0.6857; 0.8371 0.7524 0.6896; 0.6673 0.6667 0.9384; 0.8339 0.9186 0.9347"}}, "run_times": ["one phase's search with PET-MAD, and its r²SCAN+rVV10 relaxations in our DFT code (96 atoms): 175 s on 4 vCPUs (AMD EPYC).", "one phase's search with PET-MAD, and its r²SCAN+rVV10 relaxations in our DFT code (96 atoms): 116 s on 8 vCPUs (AMD EPYC).", "one phase's r²SCAN+rVV10 relaxations in our DFT code as a clamped film, with starts and steps from PET-MAD (96 atoms): 93 s on 8 vCPUs (AMD EPYC).", "one route's r²SCAN+rVV10 relaxations and elastic bands in our DFT code, with starts and steps from PET-MAD (96 atoms): 1,104 s on 8 vCPUs (AMD EPYC).", "r²SCAN+rVV10 single points in our DFT code, with a search for lower electronic states and Bader charges (96 atoms): 501 s on 8 vCPUs (AMD EPYC).", "the phases, bands and saddle relaxed again in r²SCAN, in our DFT code, with steps from PET-MAD (96 atoms): 1,008 s on 8 vCPUs (AMD EPYC).", "r²SCAN single points in our DFT code, with a search for lower electronic states (96 atoms): 101 s on 8 vCPUs (AMD EPYC).", "the phases, bands and saddle relaxed again in PBEsol, in our DFT code, with steps from PET-MAD (96 atoms): 368 s on 8 vCPUs (AMD EPYC).", "PBEsol single points in our DFT code, with a search for lower electronic states (96 atoms): 55 s on 8 vCPUs (AMD EPYC).", "the phases, bands and saddle relaxed again in LDA, in our DFT code, with steps from PET-MAD (96 atoms): 799 s on 8 vCPUs (AMD EPYC).", "LDA single points in our DFT code, with a search for lower electronic states (96 atoms): 85 s on 8 vCPUs (Intel Xeon).", "HSE06 single points in our DFT code, with a search for lower electronic states (96 atoms): 1,039 s on 16 vCPUs (AMD EPYC)."]}